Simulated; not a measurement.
{"formula": "Pb3(IO3)2Cl4", "space_group": "C2/c", "property": "orbital make-up of the electronic states", "method": {"name": "r²SCAN, with Löwdin's projections of the states", "program": "our DFT code", "known_error": "In our tests on 61 crystals, our DFT code and VASP agreed within 0.05 eV on a centre and 1 point on a share nine times in ten, but another choice of orbitals often changes a share by 10 to 60% of itself, and typically moves a centre by 0.1 eV, or by 0.3 for an early metal's d and 0.7 for a metal's p."}, "notes": ["Our DFT code projects the states on free atoms' orbitals, made orthogonal by Löwdin's method, and our own script averages over energy, so counts and shares are approximate.", "A shell's centre is the mean energy of the middle 80% of its filled states, over all its element's atoms, and its marks are the means around their 10% and 90% points. Its count includes its share of the bonds, so a formally empty shell has one too.", "What a shell has below the lowest energy that is counted, as in the 2s bands of N, O and F, is left out, so its count can be short.", "Energies are from the valence-band top, and states are counted down to −12 eV, or −17 for Pb 6s. A shell may have gaps between its marks, so its centre is a mean and needn't be a level. Weight in a distant band can pull a mark far out, and the centre too.", "The shares of the highest filled and the lowest empty state are means over any states that are degenerate with them. Those within 0.3 eV can differ, since a flatter band nearby can outweigh that state.", "The rest of the states lies in shells that aren't named, such as most elements' outer s, or in no orbital, as between the atoms.", "These states are calculated without spin–orbit coupling, which would split I 5p and Pb 6p.", "The remaining notes are on the crystal's structure and ground state.", "The gap in r²SCAN is typically 20 to 30% too narrow, by our tests.", "With spin–orbit coupling a gap in r²SCAN is usually too narrow, so it needn't be nearer the real one than the gap without."], "caution": "The crystal's structure or ground state is in some doubt; see the notes after the results.", "structure": {"cell": {"a": 15.474, "b": 7.454, "c": 12.037, "beta": 118.14}, "sites": [["Pb", "4e", 0, 0.174, 0.25], ["Pb", "8f", 0.1972, 0.1423, 0.6765], ["I", "8f", 0.0529, 0.2827, 0.9722], ["Cl", "8f", 0.1227, 0.4551, 0.7681], ["Cl", "8f", 0.2055, 0.0469, 0.3931], ["O", "8f", 0.0054, 0.0856, 0.6223], ["O", "8f", 0.0393, 0.3166, 0.4765], ["O", "8f", 0.1494, 0.1827, 0.1147]], "relaxed_in": "r²SCAN", "starting_structure": "a calculated one from the Materials Project"}, "values": {"filled_shells": {"Pb 6s": {"electrons_per_atom": 2.0, "centre_eV": -5.31, "lower_mark_eV": -7.1, "upper_mark_eV": -0.4}, "Pb 6p": {"electrons_per_atom": 0.9, "centre_eV": -2.6, "lower_mark_eV": -5.2, "upper_mark_eV": -1.2}, "I 5p": {"electrons_per_atom": 2.3, "centre_eV": -5.12, "lower_mark_eV": -7.1, "upper_mark_eV": -2.6}, "Cl 3p": {"electrons_per_atom": 5.5, "centre_eV": -1.3, "lower_mark_eV": -3.0, "upper_mark_eV": -0.4}, "O 2p": {"electrons_per_atom": 4.9, "centre_eV": -2.49, "lower_mark_eV": -5.8, "upper_mark_eV": -0.7}}, "shares_within_0.3_eV_of_the_valence_band_top_percent": {"Cl 3p": 58, "O 2p": 21, "Pb 6s": 16, "I 5p": 1, "Pb 6p": 1, "the rest": 2}, "shares_within_0.3_eV_of_the_conduction_band_bottom_percent": {"I 5p": 39, "Pb 6p": 23, "O 2p": 20, "Cl 3p": 4, "the rest": 14}, "shares_of_the_highest_filled_state_percent": {"Cl 3p": 65, "Pb 6s": 16, "O 2p": 16, "Pb 6p": 1, "I 5p": 1, "the rest": 1}, "shares_of_the_lowest_empty_state_percent": {"I 5p": 39, "Pb 6p": 27, "O 2p": 17, "Cl 3p": 4, "the rest": 13}}, "ground_state": {"method": "r²SCAN", "program": "our DFT code", "energy_above_hull_meV_per_atom": 0, "magnetic_order": "none"}, "notes_on_the_results": {"notes": ["The remaining notes are on the crystal's structure and ground state.", "The ground state's band edges weren't searched for again with spin–orbit coupling, so its gap with that may be too wide."]}, "run_times": {"this_property": ["Our DFT code, r²SCAN single point with density of states (30 atoms, 4×4×4 k-mesh, 9×9×9 k-mesh for the density of states): 3.2 min on 16 vCPUs (AMD EPYC)."]}}